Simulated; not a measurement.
{"formula": "KBr", "space_group": "Fm-3m", "property": "relaxed structure and ground state", "method": {"name": "vdW-DF3-opt2", "program": "VASP 6.6.1", "in_general": "The crystal is relaxed with density functional theory in VASP, a plane-wave PAW code, using vdW-DF3-opt2, a nonlocal van der Waals functional, with spin. DFT starts from a learned potential's guess (PET-MAD or PET-OMat) where that lies near the starting structure, and from the starting structure too where the guess goes far. A few collinear magnetic orders are tried wherever a moment survives, and the relaxation keeps the starting symmetry unless such an order lowers it. All this is at 0 K, for perfectly ordered crystals, without zero-point energy, spin–orbit coupling or a Hubbard U. VASP gives the energies, forces and stresses, and our own optimiser moves the atoms and the cell, with the stress corrected for the finite cutoff."}, "structure": {"cell": {"a": 6.534}, "sites": [["K", "4a", 0, 0, 0], ["Br", "4b", 0.5, 0.5, 0.5]], "relaxed_in": "vdW-DF3-opt2", "starting_structure": "a measured one from the Crystallography Open Database", "before_relaxation": {"space_group": "Fm-3m", "cell": {"a": 6.585}, "sites": [["K", "4a", 0, 0, 0], ["Br", "4b", 0.5, 0.5, 0.5]]}}, "values": {"volume_Å3_per_atom": 34.87, "density_g_per_cm3": 2.83, "formation_energy_eV_per_atom": -1.805, "band_gap_eV": 4.27, "least_direct_gap_eV": 4.27, "magnetic_order": "none"}, "measured": ["Measured at an unlisted temperature: a = 6.600 Å (Wyckoff, Crystal Structures, volume 1, 1963; COD 9008650). The relaxed volume is 3.0% smaller.", "The calculation began from the structure of COD 9009734 (the Crystallography Open Database).", "That cell is probably in kX units, and so 0.2% too short, which makes its volume 0.6% too small."], "notes_on_the_results": {"notes": ["Relaxed KBr: space group Fm-3m, 2 atoms in the primitive cell, 34.87 Å³ per atom, 2.83 g/cm³", "Neighbours: K has 6 Br at 3.27 Å [KBr₆ octahedron]. Br has 6 K at 3.27 Å.", "Formation energy: −1.805 eV per atom, from bcc K (space group Im-3m) and solid Br₂ (space group Cmce).", "Magnetism: no moments survive from a start with parallel spins.", "Band gap (vdW-DF3-opt2): 4.27 eV, direct, at Γ."]}, "run_times": {"this_calculation": ["VASP, vdW-DF3-opt2 single point, 2 runs (2 atoms): 13 s (4×4×4 k-mesh, spin-polarised, light settings) and 15 s (7×7×7 k-mesh) on 16 vCPUs.", "The learned potential PET-OMat, finite-difference Hessian to precondition DFT's relaxation (2 atoms): 9 s on 4 vCPUs (AMD EPYC).", "VASP, vdW-DF3-opt2 relaxation (2 atoms, 4×4×4 k-mesh, 4 steps): 40 s on 16 vCPUs (Intel Xeon).", "VASP, vdW-DF3-opt2 single point with band energies (2 atoms, 5×5×5 k-mesh, bands at 49 k-points): 27 s on 16 vCPUs (AMD EPYC).", "Together these used 26 vCPU-minutes."]}}